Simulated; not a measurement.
{"formula": "GdIrH6", "space_group": "R-3m", "property": "refractive index and optical absorption", "method": {"name": "r²SCAN by independent particles, moved to HSE06's gap, without excitons, local fields, phonons or spin–orbit coupling", "program": "dft", "known_error": "We have no test on magnets, and in our tests on 54 other crystals with direct gaps over 1.2 eV, it missed the refractive index measured below the gap by 3% on average."}, "notes": ["In a magnet one shift for all transitions is crude, and those within an ion's own shell, which colour many such crystals, are missing. If p, d or f levels of Ir form a band edge, spin–orbit coupling mixes them, which can brighten a weak or forbidden transition, though not one that parity forbids. r²SCAN misplaces the f levels of Gd, so the transitions from or to them are unreliable.", "The onsets share the error of HSE06's gap. In our tests on nine compounds of Pd, Pt or Ir without moments, none an oxide, fluoride or chloride, HSE06 missed the measured gap by 0.3 eV on average, either way.", "The remaining notes are on the crystal's structure and ground state.", "The gap in r²SCAN is typically 20 to 30% too narrow, by our tests.", "With spin–orbit coupling a gap in r²SCAN is usually too narrow, so it needn't be nearer the real one than the gap without.", "r²SCAN can choose the wrong magnetic order, or give one to a crystal that really has none."], "caution": "Some of these results are doubtful; see the notes after them.", "values": {"refractive_index_at_long_wavelengths": 2.52, "electronic_permittivity": 6.35, "refractive_index_at_589_nm": 2.65, "refractive_index_at_589_nm_by_polarisation": {"across c": 2.62, "along c": 2.69}, "birefringence_at_long_wavelengths": 0.054, "birefringence_at_589_nm": 0.066, "abbe_number": 16, "onset_of_direct_absorption_at_1_per_μm_eV": 3.32, "onset_above_band_gap_eV": 0.33, "onset_of_direct_absorption_at_10_per_μm_eV": 3.94, "direct_absorption_at_589_nm_per_μm": 0, "efficiency_of_an_ideal_solar_cell_0.5_μm_thick_by_direct_absorption_percent": 2.1}, "structure": {"cell": {"a": 4.491, "c": 11.728}, "sites": [["Gd", "3a", 0, 0, 0], ["Ir", "3b", 0, 0, 0.5], ["H", "18h", 0.1574, 0.8426, 0.2448]], "relaxed_in": "r²SCAN", "starting_structure": "a guess, made by putting other elements into another crystal's structure, and relaxing or resizing it with learned potentials"}, "ground_state": {"method": "r²SCAN", "program": "dft", "energy_above_hull_meV_per_atom": 40, "magnetic_order": "antiferromagnetic"}, "notes_on_the_results": {"notes": ["Every transition is moved up by 0.73 eV, which makes the least direct gap 3.01 eV, as in HSE06. The band gap in HSE06 is 2.98 eV, and without phonons nothing is absorbed between the two.", "The transition across r²SCAN's least direct gap is forbidden or nearly so: its Kane energy 2|p|²/m is under 0.01 eV. The first transition at that point whose mean Kane energy is 1 eV or more lies 1.08 eV higher.", "Direct absorption that is under 1 per μm, but can still matter in a thick piece, begins at the least direct gap of 3.01 eV.", "The polarisations' onsets lie close together: their spread, from where one reaches 1 per μm to where all do, is 0.02 eV.", "Up to 10 eV, the mean ε₂, smoothed by 0.1 eV, has peaks of 8.3 at 5.0 eV and 6.7 at 8.1 eV.", "Sunlight (AM1.5G) offers 2.0 mA/cm² above the band gap of 2.98 eV, of which a film 500 nm thick on a mirror, with no reflection at its front, absorbs 0.9. With only the radiative loss of a perfect absorber with that gap, a film's efficiency would be 2.1%.", "The order of its spins splits polarisations that the given structure makes alike, so the spread of the onsets is unsure, and the birefringence may owe something to that order.", "Spin–orbit coupling, which is left out, narrows the band gap by an estimated 0.34 eV, and may move the onsets by as much. The Abbe number would be lower, with the edge so near to blue light. A solar cell's efficiency could be far from this one.", "The remaining notes are on the crystal's structure and ground state.", "The crystal lies 40 meV per atom above another structure of this formula, one from our own calculations in space group F-43m."]}, "run_times": {"this_property": ["HSE06 single point with band energies (16 atoms, 75 k-points, bands at 9 k-points, spin-polarised): 71 s on 16 vCPUs (Intel Xeon).", "r²SCAN single point with independent-particle optics (16 atoms, 350 k-points, 112 bands, k·p interpolation between the k-points, spin-polarised): 48 s on 16 vCPUs (AMD EPYC).", "r²SCAN single point with independent-particle optics (16 atoms, 350 k-points, 1 k-point for the optics, 55 empty bands, spin-polarised): 15 s on 16 vCPUs (AMD EPYC).", "Together these used 36 vCPU-minutes."]}}